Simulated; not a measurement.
{"formula": "C15H12BrN3O", "space_group": "P2_1", "property": "refractive index and optical absorption", "method": {"name": "r²SCAN+rVV10 by independent particles, moved to HSE06's gap, without excitons, local fields, phonons or spin–orbit coupling", "program": "dft", "known_error": "In our tests on three crystals of molecules or rare-gas atoms the refractive index was 6 to 9% too high, partly because their relaxed cells are denser than the measured ones."}, "notes": ["Local fields, which are strong in a molecule or a molecular ion, would lower the index most along its bonds, and can halve the birefringence, though they hardly changed a carbonate's.", "The onsets rest on HSE06's gap, which is too narrow in such crystals, and leave out excitons, which lower a real edge and so take back much of that error, or reverse it. In our two tests, that gap lay 0.3 and 0.4 eV above the measured edge of absorption.", "Coordinates of k are in the reciprocal axes of the conventional cell.", "The remaining notes are on the crystal's structure and ground state.", "In a crystal of molecules, the gap in r²SCAN+rVV10 was typically 35 to 45% narrower than by G₀W₀ in our tests."], "values": {"refractive_index_at_long_wavelengths": 1.83, "electronic_permittivity": 3.35, "refractive_index_at_589_nm": 1.88, "refractive_index_at_589_nm_by_polarisation": {"nearly perpendicular to the bc plane": 1.76, "along b": 1.94, "at 8° from c": 1.95}, "birefringence_at_long_wavelengths": 0.159, "birefringence_at_589_nm": 0.183, "abbe_number": 21, "onset_of_direct_absorption_at_1_per_μm_eV": 3.94, "onset_above_band_gap_eV": 0.18, "onset_of_direct_absorption_at_10_per_μm_eV": 4.27, "direct_absorption_at_589_nm_per_μm": 0, "efficiency_of_an_ideal_solar_cell_0.5_μm_thick_by_direct_absorption_percent": 0.1}, "structure": {"cell": {"a": 7.221, "b": 5.509, "c": 16.298, "beta": 89.91}, "sites": [["C", "2a", 0.1345, -0.0189, 0.418], ["C", "2a", 0.1681, 0.39, 0.9609], ["C", "2a", 0.1764, 0.0394, 0.4988], ["C", "2a", 0.1882, 0.1334, 0.3544], ["C", "2a", 0.1965, 0.425, 0.0442], ["C", "2a", 0.2229, 0.5664, 0.9049], ["C", "2a", 0.2465, 0.5, 0.2232], ["C", "2a", 0.2712, 0.2533, 0.5157], ["C", "2a", 0.2796, 0.6386, 0.0725], ["C", "2a", 0.283, 0.3486, 0.3708], ["C", "2a", 0.307, 0.6914, 0.1608], ["C", "2a", 0.3074, 0.7787, 0.9324], ["C", "2a", 0.3233, 0.4073, 0.4522], ["C", "2a", 0.3356, 0.8145, 0.0156], ["C", "2a", 0.3525, 0.5126, 0.3035], ["H", "2a", 0.0596, 0.816, 0.4042], ["H", "2a", 0.1033, 0.2245, 0.9396], ["H", "2a", 0.1335, 0.9193, 0.5482], ["H", "2a", 0.1509, 0.2851, 0.0864], ["H", "2a", 0.1547, 0.0818, 0.292], ["H", "2a", 0.2008, 0.5371, 0.8399], ["H", "2a", 0.2492, 0.3168, 0.1983], ["H", "2a", 0.3025, 0.3024, 0.5786], ["H", "2a", 0.3565, 0.7007, 0.3243], ["H", "2a", 0.3503, 0.9161, 0.8887], ["H", "2a", 0.3957, 0.5748, 0.4659], ["H", "2a", 0.4011, 0.9784, 0.0379], ["O", "2a", 0.3693, 0.8846, 0.1846], ["N", "2a", 0.3208, 0.5749, 0.6925], ["N", "2a", 0.3928, 0.7542, 0.7045], ["N", "2a", 0.4495, 0.9592, 0.7196], ["Br", "2a", 0.0186, 0.0782, 0.759]], "relaxed_in": "r²SCAN+rVV10", "starting_structure": "a measured one from the Crystallography Open Database"}, "ground_state": {"method": "r²SCAN+rVV10", "program": "dft", "energy_above_hull_meV_per_atom": 327, "magnetic_order": "none"}, "notes_on_the_results": {"notes": ["Every transition is moved up by 0.83 eV, which makes the least direct gap 3.76 eV, as in HSE06. That is also its band gap.", "The transition across r²SCAN+rVV10's least direct gap, at a point near k = (0.03, 0.46, 0.45), is weak: its Kane energy 2|p|²/m is 0.01 eV, as a mean over polarisations. Several states lie at each end, and the Kane energy is summed over those at one end. The first transition at that point whose mean Kane energy is 1 eV or more lies 0.83 eV higher.", "Some polarisation reaches 1 per μm at 3.91 eV, and at 4.00 eV all of them do, a spread of 0.09 eV. The first polarisation lies at 25° from c and the last at 12° from a, 77° apart.", "Up to 11 eV, the mean ε₂, smoothed by 0.1 eV, has peaks of 3.0 at 4.6 eV, 6.5 at 6.2 eV and 1.3 at 8.6 eV.", "The remaining notes are on the crystal's structure and ground state.", "Its volume ends 8% smaller than in the measured structure from which it began. The calculation leaves out thermal and zero-point expansion."]}, "run_times": {"this_property": ["HSE06 single point with band energies (64 atoms, 18 k-points, bands at 10 k-points): 3.6 min on 32 vCPUs (Intel Xeon).", "r²SCAN+rVV10 single point with independent-particle optics (64 atoms, 24 k-points, 12-point k-mesh for the optics, 256 bands, k·p interpolation between the k-points): 34 s on 16 vCPUs (AMD EPYC).", "r²SCAN+rVV10 single point with independent-particle optics (64 atoms, 24 k-points, 1 k-point for the optics, 90 empty bands): 58 s on 16 vCPUs (AMD EPYC).", "Together these used 2.3 vCPU-hours."]}}